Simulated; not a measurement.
{"formula": "ZrFeSi2", "space_group": "Cmce", "property": "electric field gradients and quadrupole couplings", "method": {"name": "r²SCAN", "program": "dft", "known_error": "In our tests on 74 crystals, none a known magnet or with a U, 83 quadrupole couplings lay typically 10% from the measured ones, but small ones can be far off, and in four salts with nearly degenerate d orbitals Fe's Mössbauer splittings were mostly 1.6 to 3 times too large."}, "notes": ["The gradients are for atoms at rest. Vzz is the tensor's principal value of largest size. A coupling is the size of eQVzz/h, for the isotope's tabulated quadrupole moment Q (Stone, IAEA, INDC(NDS)-0833, 2021). A site's number counts its element's sites in the structure's order.", "The remaining notes are on the crystal's structure and ground state.", "r²SCAN puts the magnetic metals Cr, Fe and Co too low in energy beside many of their compounds, so one that has been made can seem unstable, most of all where that element is among its competing phases.", "r²SCAN can give a metal moments that are too large, or that the real one lacks, and can choose the wrong order."], "caution": "Some of these results are doubtful; see the notes after them.", "values": {"sites": {"Zr1": {"Vzz_1e21_V_per_m2": 6.45, "asymmetry": 0.28, "isotope": "91Zr", "quadrupole_coupling_size_MHz": 27.5, "highest_NQR_line_MHz": 8.11}, "Zr2": {"Vzz_1e21_V_per_m2": 5.64, "asymmetry": 0.23, "isotope": "91Zr", "quadrupole_coupling_size_MHz": 24.0, "highest_NQR_line_MHz": 7.13}, "Zr3": {"Vzz_1e21_V_per_m2": -1.21, "asymmetry": 0.54, "Vzz_axis": "along a", "isotope": "91Zr", "quadrupole_coupling_size_MHz": 5.15, "highest_NQR_line_MHz": 1.47}, "Fe1": {"Vzz_1e21_V_per_m2": 2.85, "asymmetry": 0.73}, "Fe2": {"Vzz_1e21_V_per_m2": 2.16, "asymmetry": 0.3}, "Fe3": {"Vzz_1e21_V_per_m2": 3.54, "asymmetry": 0.88}, "Si1": {"Vzz_1e21_V_per_m2": -5.29, "asymmetry": 0.44}, "Si2": {"Vzz_1e21_V_per_m2": 4.03, "asymmetry": 0.3}, "Si3": {"Vzz_1e21_V_per_m2": -2.72, "asymmetry": 0.16}, "Si4": {"Vzz_1e21_V_per_m2": -3.28, "asymmetry": 0.03}, "Si5": {"Vzz_1e21_V_per_m2": 6.48, "asymmetry": 0.26}, "Si6": {"Vzz_1e21_V_per_m2": -3.53, "asymmetry": 0.52}}}, "structure": {"cell": {"a": 5.086, "b": 18.972, "c": 14.285}, "sites": [["Zr", "8f", 0, 0.0352, 0.174], ["Zr", "8f", 0, 0.1222, 0.9168], ["Zr", "8f", 0, 0.202, 0.6821], ["Fe", "8c", 0.25, 0.25, 0], ["Fe", "8e", 0.25, 0.1633, 0.25], ["Fe", "8f", 0, 0.0415, 0.6227], ["Si", "8d", 0.2406, 0, 0], ["Si", "8e", 0.25, 0.4169, 0.25], ["Si", "8f", 0, 0.0874, 0.3571], ["Si", "8f", 0, 0.1393, 0.5063], ["Si", "8f", 0, 0.1687, 0.1003], ["Si", "8f", 0, 0.2378, 0.3573]], "relaxed_in": "r²SCAN", "starting_structure": "a calculated one from the Materials Project"}, "ground_state": {"method": "r²SCAN", "program": "dft", "energy_above_hull_meV_per_atom": 32, "magnetic_order": "ferrimagnetic", "kind_of_order_is_decided_in_this_method": false}, "notes_on_the_results": {"notes": ["At Fe1, Fe2, Fe3, Si1, Si2, Si3, Si4, Si5 and Si6, a coarser mesh of k-points may change the gradient by up to a quarter, or by 0.04 × 10²¹ V/m² where it is small.", "The gradients are those of the magnetic state, whose order, uneven filling of the orbitals or slight distortion can give a site a gradient or an asymmetry that the structure's symmetry forbids. Where it makes a site's atoms differ, the largest is given. Vzz runs from +5.46 to +5.64 at Zr2, from −1.21 to −0.92 at Zr3, from +2.35 to +2.85 at Fe1, from −3.34 to +3.54 at Fe3 and from +6.29 to +6.48 at Si5. An NQR line leaves out the hyperfine field of that order, which would split it.", "Where the asymmetry is near 1, Vzz's sign and axis say little.", "The remaining notes are on the crystal's structure and ground state.", "In its magnetic order, a distortion shifts atoms by up to 0.02 Å, which is averaged out in the structure that is given."]}, "run_times": {"this_property": ["r²SCAN single point with electric field gradients, 2 runs (48 atoms, spin-polarised): 5.0 min (96 k-points) and 6.7 min (160 k-points) on 16 vCPUs (AMD EPYC)."]}}